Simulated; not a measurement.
{"formula": "Sr4RhO6", "space_group": "R-3c", "property": "electric field gradients and quadrupole couplings", "method": {"name": "r²SCAN", "program": "dft", "known_error": "In our tests on 74 crystals, none a known magnet or with a U, 83 quadrupole couplings lay typically 10% from the measured ones, but small ones can be far off, and in four salts with nearly degenerate d orbitals Fe's Mössbauer splittings were mostly 1.6 to 3 times too large."}, "notes": ["The gradients are for atoms at rest. Vzz is the tensor's principal value of largest size. A coupling is the size of eQVzz/h, for the isotope's tabulated quadrupole moment Q (Stone, IAEA, INDC(NDS)-0833, 2021). A site's number counts its element's sites in the structure's order.", "The remaining notes are on the crystal's structure and ground state.", "r²SCAN can choose the wrong magnetic order, or give one to a crystal that really has none."], "caution": "The crystal's structure or ground state is in some doubt; see the notes after the results.", "structure": {"cell": {"a": 9.725, "c": 11.852}, "sites": [["Sr", "6a", 0, 0, 0.25], ["Sr", "18e", 0.3677, 0, 0.25], ["Rh", "6b", 0, 0, 0], ["O", "36f", 0.0267, 0.1842, 0.4009]], "relaxed_in": "r²SCAN", "starting_structure": "a calculated one from the Materials Project"}, "values": {"sites": {"Sr1": {"Vzz_1e21_V_per_m2": -17.7, "asymmetry": 0.05, "isotope": "87Sr", "quadrupole_coupling_size_MHz": 131, "highest_NQR_line_MHz": 21.8}, "Sr2": {"Vzz_1e21_V_per_m2": -8.23, "asymmetry": 0.14, "isotope": "87Sr", "quadrupole_coupling_size_MHz": 60.7, "highest_NQR_line_MHz": 10.1}, "Rh": {"Vzz_1e21_V_per_m2": -16.4, "asymmetry": 0.36}, "O": {"Vzz_1e21_V_per_m2": 9.83, "asymmetry": 0.16, "Vzz_axis": "towards a neighbouring Rh", "isotope": "17O", "quadrupole_coupling_size_MHz": 6.08, "highest_NQR_line_MHz": 1.82}}}, "ground_state": {"method": "r²SCAN", "program": "dft", "energy_above_hull_meV_per_atom": 0, "magnetic_order": "ferromagnetic", "kind_of_order_is_decided_in_this_method": false}, "notes_on_the_results": {"notes": ["By Löwdin's projections, O's p orbital along the axis of Vzz holds 1.49 electrons, and the two across it 1.73 each on average. These counts move charge from anions to cations, so they compare only between sites with like neighbours, and to about 0.03 electron. They can explain a change of tens of percent in a gradient, but no smaller one.", "The gradients are those of the magnetic state, whose order, uneven filling of the orbitals or slight distortion can give a site a gradient or an asymmetry that the structure's symmetry forbids. Where it makes a site's atoms differ, the largest is given. Vzz runs from +8.41 to +9.83 at O and from −8.23 to −7.57 at Sr2. An NQR line leaves out the hyperfine field of that order, which would split it.", "The remaining notes are on the crystal's structure and ground state.", "The magnetic order is undecided, since the lowest states are too close to rank with confidence.", "A distortion to a lower symmetry strains the crystal by up to 0.8% and shifts atoms by up to 0.04 Å, which is averaged out in the structure that is given.", "Without a U, the gap in r²SCAN of a compound with moments on an open d shell can be several times too narrow.", "The ground state leaves out spin–orbit coupling, which is strong on Rh, and can change or remove the moments, and with them the order and any gap."]}, "run_times": {"this_property": ["r²SCAN single point with electric field gradients (22 atoms, 128 k-points, spin-polarised): 41 s on 16 vCPUs (Intel Xeon).", "r²SCAN single point (22 atoms, 128 k-points, spin-polarised): 51 s on 16 vCPUs (Intel Xeon).", "Together these used 25 vCPU-minutes."]}}